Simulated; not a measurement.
{"formula": "Ta3W", "space_group": "Fm-3m", "property": "dilute substitutional solute", "of": {"solute": "Bi"}, "method": {"name": "r²SCAN supercell, relaxed in a fixed cell and corrected for its strain", "program": "dft", "known_error": "In pure non-magnetic metals, plain r²SCAN missed 22 measured heats of solution by 0.13 eV on average and up to 0.5, 32 changes of volume by 0.6 Å³ and up to 3.8, with transition metals' the worst, and 18 bindings with a vacancy by 0.07 eV and up to 0.2, and all three heats at saturation were 0.3 to 0.7 eV too high; no compound was checked."}, "notes": ["One atom of Bi took the place of one of W or Ta in a supercell of 64 atoms that repeats every 11.3 Å, and the atoms were relaxed in the fixed cell. Each of three unlike sites was calculated.", "No site between the atoms was calculated. Each relaxation kept its starting symmetry, so a lower form with less would have been missed. Zero-point motion and the entropy of vibrations are left out.", "Only the kinds of vacancy beside the solute were calculated, and the host's commonest may be another.", "An element's sites are numbered in the order in which the structure lists them.", "The values leave out spin–orbit coupling."], "caution": "The crystal's structure or ground state is in some doubt; see the notes after the results.", "values": {"replaces": "W", "heat_of_solution_from_its_element_eV": 0.99, "chemical_potential_of_the_replaced_atom_for_that_heat_from_its_element_eV": -0.21, "heat_of_solution_at_saturation_eV": 0.99, "change_of_volume_Å3_per_solute_atom": 8.3, "strongest_binding_with_a_neighbouring_vacancy_that_is_not_rare_at_that_chemical_potential_eV": 0.27, "that_vacancy_is_of": "Ta"}, "structure": {"cell": {"a": 6.526}, "sites": [["Ta", "4a", 0, 0, 0], ["Ta", "8c", 0.25, 0.25, 0.25], ["W", "4b", 0.5, 0.5, 0.5]], "relaxed_in": "r²SCAN", "starting_structure": "an ordered model of a disordered alloy, made by putting other elements into a structure from the Materials Project or the Crystallography Open Database and relaxing it with the learned potential PET-OMat"}, "ground_state": {"method": "r²SCAN", "program": "dft", "energy_above_hull_meV_per_atom": 24, "magnetic_order": "none"}, "notes_on_the_results": {"notes": ["Its heat of solution on W is 0.99 eV, counted from rhombohedral Bi (space group R-3m). That is for the growth of the host that favours the solute most, with a chemical potential, counted from the element at 0 K, of −0.21 eV for W, in equilibrium with solid Ta₄W from Alexandria. It would be 1.16 eV on Ta1 and 1.78 eV on Ta2, in the growth that favours each. None of the compounds of Bi that were calculated would form first in that growth, so the heat at saturation is the same. The higher that is, the less dissolves. The host lies 22 meV per atom above its competing phases, which set the chemical potentials. Its own atoms' are on average that much higher, and one element's may be several times that, which would shift the heats.", "Relaxing moves the nearest atoms: 14 Ta by up to 0.13 Å outwards. By the cell's stress and the host's bulk modulus, each atom of Bi would swell the crystal by 8.3 Å³, or 48% of a mean atom's volume. For the fixed cell's strain, 0.03 eV has been taken off its energy there. No moment was put on the solute.", "Its binding energy with a vacancy of Ta1 at 3.26 Å is 0.27 eV, so they attract. There the Bi, which is on W, moves 0.02 Å away from the empty site. With other neighbours it is 0.96 eV for Ta2 at 2.83 Å. Each is counted from the solute and the vacancy in cells of their own, with every cell corrected for its strain. A lone vacancy takes 2.78 eV on Ta1 and 3.75 eV on Ta2, in the growth for which the heat of solution is given. A kind that takes over 0.3 eV more than the cheapest is rare, and its binding doesn't count.", "The remaining notes are on the crystal's structure and ground state.", "The crystal lies 24 meV per atom above another structure of this formula, one from Alexandria in space group Immm."]}, "run_times": {"this_property": ["Choice of a supercell: 2 s on 16 vCPUs (Intel Xeon).", "r²SCAN single point, 3 runs (4 atoms, 2,000 k-points): 4 to 6 s each on 4 vCPUs (AMD EPYC), summing to 15 s.", "r²SCAN single point, 14 runs: from 31 s to 2.5 min (both of those: 63 atoms, 5×5×5 k-mesh) on 16 vCPUs (AMD EPYC), summing to 16 min.", "r²SCAN relaxation in a fixed cell, 14 runs (3×3×3 k-mesh): from 21 s (64 atoms, 4 steps) to 97 s (63 atoms, 7 steps) on 16 vCPUs (AMD EPYC), summing to 11 min.", "Together these used 7.3 vCPU-hours.", "Its runs, timed or not, include those on the perfect crystal, but not any shared ones behind its elements' energies and its competing phases."]}}